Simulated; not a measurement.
{"formula": "Sr3Co2O6", "space_group": "C2/c", "property": "altermagnetism and spin splitting", "method": {"name": "r²SCAN+U (U = 2.3 eV on Co)", "program": "dft", "known_error": "Its classing of a given order agreed with a second analysis for all 137 antiferromagnets in our tests, so it is as sure as the calculated order and structure."}, "notes": ["These values belong to the calculated collinear order, which may well not be the real one, and another order would have others.", "The remaining notes are on the crystal's structure and ground state.", "In our tests on oxides, the gap in r²SCAN with a U missed measured ones by 0.5 eV on average, and was about as often too wide as too narrow.", "r²SCAN+U can choose the wrong magnetic order, or give one to a crystal that really has none.", "With a U, an order of the d orbitals can distort a crystal far more than it really does."], "values": {"is_altermagnet": false, "largest_spin_moment_within_a_sphere_μB": 2.94}, "structure": {"cell": {"a": 9.001, "b": 9.531, "c": 6.512, "beta": 95.2}, "sites": [["Sr", "4e", 0, 0.1171, 0.25], ["Sr", "8f", 0.1872, 0.4331, 0.3802], ["Co", "4c", 0.25, 0.25, 0], ["Co", "4e", 0, 0.7448, 0.25], ["O", "8f", 0.0609, 0.3431, 0.0254], ["O", "8f", 0.1255, 0.0937, 0.9061], ["O", "8f", 0.2225, 0.3124, 0.7173]], "relaxed_in": "r²SCAN+U (U = 2.3 eV on Co)", "starting_structure": "a calculated one from the Materials Project"}, "ground_state": {"method": "r²SCAN+U", "program": "dft", "energy_above_hull_meV_per_atom": 0, "magnetic_order": "antiferromagnetic", "kind_of_order_is_decided_in_this_method": false}, "notes_on_the_results": {"notes": ["In the calculated order, spins are parallel out to 5.31 Å, and opposed in half of the Co2–Co2 pairs at 5.69 Å and in all at 5.79 Å. An element's sites are numbered as they come in the structure. The real crystal's pattern can be another.", "It isn't an altermagnet, since a translation takes one spin's atoms to the other's, which makes the two spins' bands the same at every k-point. None of the orders that were searched is one.", "The remaining notes are on the crystal's structure and ground state.", "The crystal's relaxation began in space group R-3c with 22 atoms in the primitive cell, and didn't keep that symmetry."]}}